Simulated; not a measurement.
{"formula": "Ti3CN2", "space_group": "Immm", "property": "surface energy and work function", "of": {"face": "(0 0 1)", "termination": "half a plane of TiC, with TiN at 1.49 Å beneath it as cut"}, "method": {"name": "r²SCAN on a slab", "program": "dft", "known_error": "In our r²SCAN tests, work functions were 0.2 eV too low on average and up to 0.7 (37 faces of 16 crystals), and five elements' mean surface energies within 21% of measurement; compounds' are untested."}, "notes": ["The surface stress is rough: in our test on one face of a metal, it went from 0.8 to 1.9 N/m with the mesh and the thickness.", "The cut leaves half of one plane on each side, and a face that ends in a whole plane can have very different values.", "The cut breaks 54.6 Ti–Ti (2.97 to 3.04 Å), 15.6 Ti–C (2.12 Å) and 15.6 Ti–N (2.13 Å) bonds per nm², for the two new faces together.", "The slab is bare and stoichiometric. A learned potential (PET-OMat) chose its cut and starting positions, from which r²SCAN relaxed it. A reconstruction may have been missed, and no other thickness was tried."], "values": {"surface_energy_J_per_m2": 2.57, "work_function_eV": 3.63, "tensile_surface_stress_averaged_over_directions_N_per_m": 1.5, "outer_atoms_move_out_from_slab_middle_A": {"Ti": -0.26, "C": -0.08}}, "structure": {"cell": {"a": 3.014, "b": 4.256, "c": 9.058}, "sites": [["Ti", "2a", 0, 0, 0], ["Ti", "4i", 0, 0, 0.336], ["C", "2d", 0.5, 0, 0.5], ["N", "4j", 0.5, 0, 0.1659]], "relaxed_in": "r²SCAN", "starting_structure": "a calculated one from the Alexandria database", "slab": {"atoms": 36, "thickness_A": 13.6, "surface_cell": {"a": 4.26, "b": 6.03, "gamma": 90.0}}}, "ground_state": {"method": "r²SCAN", "program": "dft", "energy_above_hull_meV_per_atom": 0, "magnetic_order": "none"}, "notes_on_the_results": {"notes": ["Another cut of this face gives 2.86 J/m²."]}, "run_times": {"this_property": ["The learned potential PET-OMat, first guess at the structure, which DFT may not use (6 atoms): 8 s on 4 vCPUs (AMD EPYC).", "The learned potential PET-OMat, screening and relaxations of candidate slabs, 3 runs (at most 112 atoms): from 29 s (1 face) to 2.5 min (14 faces) on 16 vCPUs (AMD EPYC), summing to 3.7 min.", "r²SCAN relaxation in a fixed cell, 5 runs (cell with vacuum): from 12 s (18 atoms, 108 k-points, 4 steps) to 61 s (48 atoms, 42 k-points, 5 steps) on 16 vCPUs (AMD EPYC), summing to 2.8 min.", "r²SCAN single point, 8 runs: from 14 s (18 atoms, 234 k-points, cell with vacuum) to 77 s (48 atoms, 99 k-points, cell with vacuum) on 16 vCPUs (AMD EPYC), summing to 4.5 min.", "r²SCAN single point, 2 runs (6 atoms): 52 s (3,348 k-points) and 54 s (3,366 k-points) on 4 vCPUs (AMD EPYC).", "Together these used 3.0 vCPU-hours.", "These runs were for 5 cuts of its faces together."]}}